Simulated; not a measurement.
{"formula": "SrCa2YPd", "space_group": "P4/mmm", "property": "Bader charges", "method": {"name": "r²SCAN, with Bader's analysis of the density", "program": "our DFT code", "known_error": "In our tests on over 100 crystals, our DFT code's and VASP's mean charges of an element differed by 0.01 e in the median, and by about 0.3 e at most, in perchlorates, where our DFT code's match a calculation with all the electrons."}, "notes": ["A Bader charge is not an oxidation state: in a salt it's usually smaller, and in an alloy it also counts how the atoms share the space.", "Our own script averages the atoms' charges, and gives any maximum of the density on a bond between two like atoms of a non-metal or metalloid to those atoms.", "Electrons between the atoms, as in an electride, count as an atom's unless the density has a maximum there."], "values": {"mean_charges_e": {"Sr": 0.81, "Ca": 1.17, "Y": 0.13, "Pd": -3.3}, "mean_basin_volumes_Å3": {"Sr": 34.5, "Ca": 20.2, "Y": 46.8, "Pd": 61.9}}, "structure": {"cell": {"a": 5.786, "c": 5.482}, "sites": [["Sr", "1a", 0, 0, 0], ["Ca", "2e", 0, 0.5, 0.5], ["Y", "1c", 0.5, 0.5, 0], ["Pd", "1d", 0.5, 0.5, 0.5]], "relaxed_in": "r²SCAN", "starting_structure": "a calculated one from the Alexandria database"}, "ground_state": {"method": "r²SCAN", "program": "our DFT code", "energy_above_hull_meV_per_atom": 97, "magnetic_order": "none"}, "run_times": {"this_property": ["Our DFT code, r²SCAN single point with Bader charges (5 atoms, 490 k-points): 17 s on 4 vCPUs (AMD EPYC)."]}}